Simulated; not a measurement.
{"formula": "Na2LiUBr6", "space_group": "P2_1/c", "property": "orbital make-up of the electronic states", "method": {"name": "r²SCAN+U (U = 1 eV on uranium), with Löwdin's projections of the states", "program": "dft", "known_error": "We haven't tested it with a U on an f shell, and without a U another choice of orbitals often changes a share by 10 to 60% of itself, and typically moves a centre by 0.1 eV, or by 0.3 for an early metal's d and 0.7 for a metal's p."}, "notes": ["The DFT code projects the states on free atoms' orbitals, made orthogonal by Löwdin's method, and our own script averages over energy, so counts and shares are approximate.", "A shell's centre is the mean energy of the middle 80% of its filled states, over all its element's atoms, and its marks are the means around their 10% and 90% points. Its count includes its share of the bonds, so a formally empty shell has one too.", "Energies are from the valence-band top, and states are counted down to −12 eV, or −17 for U 6d and Br 4p. A shell may have gaps between its marks, so its centre is a mean and needn't be a level. Weight in a distant band can pull a mark far out, and the centre too.", "The U lowers the filled states of the shell that it acts on and raises the empty ones, so these figures depend on its size.", "In reality the 5f states of U are much changed by spin–orbit coupling and by correlation, which are left out, so their figures are only a rough guide.", "The shares of the highest filled and the lowest empty state are means over any states that are degenerate with them. Those within 0.3 eV can differ, since a flatter band nearby can outweigh that state.", "The rest of the states lies in shells that aren't named, such as most elements' outer s, or in no orbital, as between the atoms. Most metals' empty p shells aren't projected on, so their neighbours' counts and shares take in part of that weight.", "The d shell of U is wide enough to take in part of the neighbours' states, so its weight in the filled states can be too high.", "These states are calculated without spin–orbit coupling, which would split Br 4p.", "The remaining notes are on the crystal's structure and ground state.", "The ground state's moments on uranium are the spins alone, without the orbital moments that spin–orbit coupling brings. The real moments on uranium, and their order, may be quite different, or they may vanish.", "In our tests on UO₂, CeO₂ and CeF₃, the gap in r²SCAN+U was about 1 to 3 eV too narrow (against the measured gaps in Chen and Kaltsoyannis, J. Phys. Chem. C 126, 11426, 2022; Lukens et al., Chemical Science, 2023; and Itoh et al., Journal of Luminescence, 2009).", "With spin–orbit coupling a gap in r²SCAN+U is usually too narrow, so it needn't be nearer the real one than the gap without.", "r²SCAN+U can choose the wrong magnetic order, or give one to a crystal that really has none."], "caution": "The crystal's structure or ground state is in some doubt; see the notes after the results.", "values": {"filled_shells": {"U 6d": {"electrons_per_atom": 1.7, "centre_eV": null, "lower_mark_eV": null, "upper_mark_eV": -3.1}, "U 5f": {"electrons_per_atom": 3.2, "centre_eV": -0.11, "lower_mark_eV": -1.8, "upper_mark_eV": 0.0}, "Br 4p": {"electrons_per_atom": 5.5, "centre_eV": -3.38, "lower_mark_eV": -4.5, "upper_mark_eV": -2.6}}, "shares_within_0.3_eV_of_the_valence_band_top_percent": {"U 5f": 95, "Br 4p": 4}, "shares_within_0.3_eV_of_the_conduction_band_bottom_percent": {"U 5f": 59, "U 6d": 29, "Br 4p": 6, "the rest": 6}, "shares_of_the_highest_filled_state_percent": {"U 5f": 93, "Br 4p": 7}, "shares_of_the_lowest_empty_state_percent": {"U 5f": 90, "Br 4p": 4, "the rest": 6}, "other_spins_edge_below_the_valence_band_top_eV": 2.39, "other_spins_edge_above_the_conduction_band_bottom_eV": 0.25, "top_and_bottom_have_opposite_spins": false}, "structure": {"cell": {"a": 7.112, "b": 7.604, "c": 12.723, "beta": 121.62}, "sites": [["Na", "4e", 0.1979, 0.0907, 0.7373], ["Li", "2a", 0, 0, 0], ["U", "2d", 0.5, 0, 0.5], ["Br", "4e", 0.0988, 0.1953, 0.4295], ["Br", "4e", 0.2346, 0.679, 0.4232], ["Br", "4e", 0.3964, 0.0568, 0.2474]], "relaxed_in": "r²SCAN+U (U = 1 eV on uranium)", "starting_structure": "a calculated one from the Alexandria database"}, "ground_state": {"method": "r²SCAN+U", "program": "dft", "energy_above_hull_meV_per_atom": 38, "magnetic_order": "ferromagnetic", "kind_of_order_is_decided_in_this_method": false}, "notes_on_the_results": {"notes": ["Part of U 6d lies far down, among the s bands, which pull its lower mark down to −15.6 eV, and can pull its centre too, which comes out at −5.48 eV, so neither is given as a value.", "The remaining notes are on the crystal's structure and ground state.", "The magnetic order is undecided, since the lowest states are too close to rank with confidence. The spins lie 7.1 Å or more apart and hardly couple, so they would be paramagnetic at all but the lowest temperatures.", "The electrons with a U may settle in several states, and this is the lowest that a search found in this cell."]}, "run_times": {"this_property": ["r²SCAN+U single point with density of states (20 atoms, 48 k-points, 320-point k-mesh for the density of states, spin-polarised): 3.3 min on 16 vCPUs (Intel Xeon)."]}}